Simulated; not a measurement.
{"formula": "Sr2ZnMoO6", "space_group": "P2_1/c", "property": "band gap", "method": {"name": "HSE06, without phonons or spin–orbit coupling, but for the values that name the coupling", "program": "dft", "known_error": "In our tests on 25 oxides of early transition metals to which it gave 2 to 4 eV, HSE06 missed the measured gap, mostly an edge of absorption, by 0.4 eV on average, and was usually too wide."}, "notes": ["Coordinates of k are in the reciprocal axes of the conventional cell."], "structure": {"cell": {"a": 5.616, "b": 5.594, "c": 9.694, "beta": 125.34}, "sites": [["Sr", "4e", 0.2524, 0.0174, 0.7495], ["Zn", "2a", 0, 0, 0], ["Mo", "2d", 0.5, 0, 0.5], ["O", "4e", 0.2082, 0.0061, 0.2608], ["O", "4e", 0.2661, 0.7172, 0.027], ["O", "4e", 0.3119, 0.2371, 0.0274]], "relaxed_in": "r²SCAN", "starting_structure": "a calculated one from the Alexandria database"}, "values": {"band_gap_eV": 3.66, "gap_type": "indirect", "valence_top_at": "zone-boundary point k = (0.5, 0, 0)", "conduction_bottom_at": "Γ", "least_direct_gap_eV": 3.85, "least_direct_gap_at": "Γ", "band_gap_with_spin_orbit_eV": 3.65}, "measured": ["Measured on Sr2ZnMoO6 (I4/m): band gap 2.7 eV (powder, diffuse reflectance)."], "ground_state": {"method": "r²SCAN", "program": "dft", "energy_above_hull_meV_per_atom": 2, "band_gap_eV": 2.53, "magnetic_order": "none"}, "notes_on_the_results": {"notes": ["The gap with spin–orbit coupling is HSE06's, less the 0.01 eV that the coupling takes from the gap in r²SCAN on this structure."]}, "run_times": {"this_property": ["HSE06 single point with band energies (20 atoms, 32 k-points, bands at 4 k-points): 28 s on 16 vCPUs (AMD EPYC).", "r²SCAN+SOC single point with band energies (20 atoms, 36 k-points, with a search for the band edges over many further k-points): 13 s on 16 vCPUs (AMD EPYC).", "Together these used 11 vCPU-minutes.", "Of these, the runs added for a study of the band edges with spin–orbit coupling (methods run: r²SCAN+SOC) used 3.5 vCPU-minutes.", "A calculation may also rest on runs that weren't added for it."]}}